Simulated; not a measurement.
{"formula": "CsTlCeBr6", "space_group": "P-31c", "property": "spin–orbit splittings at the band edges", "method": {"name": "r²SCAN with spin–orbit coupling", "program": "dft", "known_error": "In our tests on 11 semiconductors with no atom heavier than tellurium, r²SCAN's split-off energies were typically 5% under the measured ones (in Carrier and Wei, arXiv:cond-mat/0403409), while its gaps are usually too narrow, and its spin splittings have had only one test against measurement (Sakano et al., arXiv:1205.3005)."}, "notes": ["The bands, and so the gap, were made self-consistent with spin–orbit coupling, with no atom moved.", "The crystal has an inversion, which with time reversal keeps every level twofold, so no band's spins are split.", "The remaining notes are on the crystal's structure and ground state.", "r²SCAN leaves the 4f electron of trivalent Ce at the Fermi level, which can make an insulator a metal. A partly filled 4f shell has several states in r²SCAN, and a calculation can end in one that is up to 0.1 eV per atom above the lowest.", "Without spin–orbit coupling, the gap in r²SCAN+rVV10 of a halide of Tl or Pb is typically about 10% too narrow.", "With spin–orbit coupling a gap in r²SCAN+rVV10 is usually too narrow, so it needn't be nearer the real one than the gap without."], "caution": "The crystal's structure or ground state is in some doubt; see the notes after the results.", "values": {"r²SCAN_gap_without_the_coupling_eV": 1.22, "r²SCAN_gap_with_the_coupling_eV": 1.11, "valence_top_at": "H", "conduction_bottom_at": "H", "valence_spin_splitting_meV": 0, "valence_spin_splitting_coefficient_α_eV_Å": 0, "conduction_spin_splitting_meV": 0, "conduction_spin_splitting_coefficient_α_eV_Å": 0}, "structure": {"cell": {"a": 8.153, "c": 13.304}, "sites": [["Cs", "2b", 0, 0, 0], ["Tl", "2c", "1/3", "2/3", 0.25], ["Ce", "2d", "2/3", "1/3", 0.25], ["Br", "12i", 0.043, 0.4007, 0.6286]], "relaxed_in": "r²SCAN+rVV10", "starting_structure": "a calculated one from the Alexandria database"}, "ground_state": {"method": "r²SCAN+rVV10", "program": "dft", "energy_above_hull_meV_per_atom": 74, "magnetic_order": "none"}, "notes_on_the_results": {"notes": ["Without the coupling, neither edge is a threefold level that lies clear of the other bands, so no split-off energy is given.", "The remaining notes are on the crystal's structure and ground state.", "Its Ce comes out tetravalent, with no moment, which is doubtful in a compound without N, O, F or Cl: in our tests Ce was trivalent in all 30 such compounds that had a gap and a measured structure, though most of their formulas ask for that. So the real crystal, if it exists, may have moments on Ce, and then a narrower gap or none, whatever the method's usual error."]}, "run_times": {"this_property": ["r²SCAN single point, 2 runs (18 atoms): 16 s (18 k-points) and 30 s (75 k-points) on 4 vCPUs (Intel Xeon).", "r²SCAN single point with band energies, 2 runs (18 atoms, 18 k-points): 8 s (bands at 33 k-points) and 16 s (bands at 32 k-points) on 16 vCPUs (Intel Xeon).", "r²SCAN+SOC single point with band energies (18 atoms, 18 k-points, with a search for the band edges over many further k-points): 24 s on 16 vCPUs (Intel Xeon).", "Together these used 16 vCPU-minutes."]}}